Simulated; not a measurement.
{"formula": "Ba2Ag3In4Ga", "space_group": "P-4m2", "property": "relaxed structure and formation energy", "method": {"name": "r²SCAN", "program": "dft", "known_error": "On alloys and other crystals with few anions or none in our tests, it missed measured formation enthalpies by 0.05 eV per atom and volumes by 1.5% on average. Its competing phases and elements may have used any of our builds. Put on one zero, their energies agreed within 0.13 meV per atom in nine of ten, but about one magnetic run in fifty ended in another state."}, "notes": ["A learned potential took the relaxation's first steps, and DFT finished it. No distortion of lower symmetry was looked for, except any that an order of spins or orbitals brings, so the crystal may be unstable against one.", "The hull is built from a list of measured and predicted phases of these elements, in the same method. Most of those were relaxed by a learned potential and then loosely by DFT, which in a few left the potential's cell as it was.", "In our tests the cohesive energies of 22 transition metals missed by 0.4 eV per atom on average, and a compound carries its elements' errors in proportion.", "The states at the Fermi level are averaged over about 0.1 eV.", "A label such as Ag1 counts that element's sites, in the structure's order.", "The formation energy is relative to bcc Ba, fcc Ag, tetragonal In and α-Ga.", "Our list of phases has no other structure of this formula, so none was compared."], "values": {"formation_energy_eV_per_atom": -0.392, "energy_above_hull_meV_per_atom": 38, "cohesive_energy_eV_per_atom": 2.9, "band_gap_eV": 0.0, "states_at_fermi_level_per_eV_per_atom": 0.5, "unenhanced_sommerfeld_coefficient_mJ_per_K2_per_mol_of_atoms": 1.17, "density_g_per_cm3": 6.99, "volume_Å3_per_atom": 26.76, "magnetic_order": "none", "dimensions_of_bonding": 3, "is_polar": false, "nearest_neighbours_Å": {"Ag–In": 2.81, "In–Ga": 2.81, "Ba–In": 3.65}, "neighbours": {"Ba": "8 In (4 at 3.65 and 4 at 3.84 Å), 6 Ag (4 at 3.66 and 2 at 3.74 Å) and 2 Ga at 3.74 Å", "Ag1": "4 In at 2.81 Å, 4 Ga at 3.37 Å and 4 Ba at 3.74 Å", "Ag2": "5 In (1 at 2.81 and 4 at 2.86 Å) and 4 Ba at 3.66 Å", "In1 and In2": "4 Ag at 2.86 Å, 4 In at 3.37 Å and 4 Ba at 3.84 Å [distorted cuboctahedron]", "In3": "3 Ag at 2.81 Å, 2 Ga at 2.81 Å and 4 Ba at 3.65 Å", "Ga": "4 In at 2.81 Å, 4 Ag at 3.37 Å and 4 Ba at 3.74 Å [distorted cuboctahedron]"}, "lowest_mixture_of_other_formulas": [{"formula": "BaAgIn2Ga", "space_group": "I4mm", "share_of_atoms": 0.5, "formation_energy_eV_per_atom": -0.468, "structure_is_by_analogy": true}, {"formula": "BaIn2", "space_group": "Imma", "share_of_atoms": 0.3, "formation_energy_eV_per_atom": -0.655, "structure_is_from": "the Materials Project"}, {"formula": "Ag", "share_of_atoms": 0.2}], "energy_above_that_mixture_meV_per_atom": 38}, "structure": {"cell": {"a": 4.77, "c": 11.76}, "sites": [["Ba", "2g", 0, 0.5, 0.2444], ["Ag", "1a", 0, 0, 0], ["Ag", "2g", 0, 0.5, 0.6343], ["In", "1c", 0.5, 0.5, 0.5], ["In", "1d", 0, 0, 0.5], ["In", "2g", 0, 0.5, 0.8734], ["Ga", "1b", 0.5, 0.5, 0]], "relaxed_in": "r²SCAN", "before_relaxation": {"source": "a calculated one from the Alexandria database", "space_group": "P-4m2", "cell": {"a": 4.841, "c": 11.75}, "sites": [["Ba", "2g", 0, 0.5, 0.2446], ["Ag", "1a", 0, 0, 0], ["Ag", "2g", 0, 0.5, 0.6336], ["In", "1c", 0.5, 0.5, 0.5], ["In", "1d", 0, 0, 0.5], ["In", "2g", 0, 0.5, 0.8722], ["Ga", "1b", 0.5, 0.5, 0]]}}, "notes_on_the_results": {"notes": ["No lower state came from starting with parallel spins."]}, "run_times": {"relaxation_and_ground_state": ["The learned potential PET-MAD, first guess at the structure, which DFT may not use (10 atoms): 15 s on 4 vCPUs (AMD EPYC).", "r²SCAN single point, 5 runs (10 atoms): from 14 s (128 k-points, light settings) to 32 s (384 k-points) on 4 vCPUs (AMD EPYC), summing to 2.0 min.", "r²SCAN relaxation, 2 runs (10 atoms): 16 s (144 k-points, 6 steps) and 19 s (384 k-points, 4 steps) on 16 vCPUs (AMD EPYC).", "r²SCAN single point with band energies (10 atoms, 192 k-points, bands at 104 k-points): 21 s on 16 vCPUs (AMD EPYC).", "Together these used 24 vCPU-minutes."]}}